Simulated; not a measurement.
{"formula": "Ru3Sn7", "space_group": "Im-3m", "property": "relaxed structure and ground state", "method": {"name": "r²SCAN+D4", "program": "dft", "in_general": "The crystal is relaxed with density functional theory in a plane-wave PAW code, using r²SCAN+D4, with spin. That is r²SCAN, a meta-GGA functional, with the D4 correction for dispersion forces. DFT starts from a learned potential's guess (PET-MAD or PET-OMat) where that lies near the starting structure, and from the starting structure too where the guess goes far. A few collinear magnetic orders are tried wherever a moment survives, and the relaxation keeps the starting symmetry unless such an order lowers it. All this is at 0 K, for perfectly ordered crystals, without zero-point energy, spin–orbit coupling or a Hubbard U. D4 adds an attraction between pairs of atoms, whose strength goes by their elements, their numbers of neighbours and their estimated charges, and a term for triples. For many elements the pairs' strength can change abruptly with the number of neighbours, which put steps of up to 40 meV per atom in the energies of their measured crystals as we scaled the cells. Such steps turned up with Be, Na, Mg, K, Ca, Cr, Mn, Fe, Co, Ni, Rb, Sr, Tc, Ru, Pd, In, Sn, Cs, Ba, Eu, Re, Os, Tl and Pb, though seldom with some of them. Smaller ones, of up to about 7 meV per atom, also turned up with some of the other elements, most often Mo and W.", "caveats": ["Grey tin, the reference for Sn, really lies about 0.02 eV per atom below white tin, the metal (Mehl et al., arXiv:2010.07168), and r²SCAN makes that 0.13. So a metal's formation energy can be about 0.1 eV too high for each Sn atom, as our fit to measured intermetallics also finds, with a wide scatter. That changes its energy above competing phases only as far as elemental Sn is one of those competing phases."]}, "notes": ["Grey tin, the reference for Sn, really lies about 0.02 eV per atom below white tin, the metal (Mehl et al., arXiv:2010.07168), and r²SCAN makes that 0.13. So a metal's formation energy can be about 0.1 eV too high for each Sn atom, as our fit to measured intermetallics also finds, with a wide scatter. That changes its energy above competing phases only as far as elemental Sn is one of those competing phases.", "The dispersion term of r²SCAN+D4 can change abruptly with an atom's number of neighbours. As we scaled measured crystals' cells, this put steps of up to 19 meV per atom in the energies of some with Ru, and of up to 7 meV per atom in the energies of some with Sn. We didn't check this crystal or its elements' references for such a step. One could make its cell and energy wrong."], "structure": {"cell": {"a": 9.368}, "sites": [["Ru", "12e", 0.3449, 0, 0], ["Sn", "12d", 0.25, 0, 0.5], ["Sn", "16f", 0.1607, 0.1607, 0.1607]], "relaxed_in": "r²SCAN+D4", "starting_structure": "a measured one from the Crystallography Open Database", "before_relaxation": {"space_group": "Im-3m", "cell": {"a": 9.353}, "sites": [["Ru", "12e", 0.3451, 0, 0], ["Sn", "12d", 0.25, 0, 0.5], ["Sn", "16f", 0.1611, 0.1611, 0.1611]]}}, "values": {"volume_Å3_per_atom": 20.55, "density_g_per_cm3": 9.16, "formation_energy_eV_per_atom": -0.197, "band_gap_eV": 0.0, "magnetic_order": "none"}, "measured": ["Measured at an unlisted temperature: a = 9.353 Å (Eriksson and Lanner, Acta Crystallographica E, 2001; COD 2200583). The relaxed volume is 0.5% larger. In the measured cell, the relaxed fractional coordinates put every atom within 0.01 Å of its measured place."], "notes_on_the_results": {"notes": ["Relaxed Ru₃Sn₇: space group Im-3m, 20 atoms in the primitive cell, 20.55 Å³ per atom, 9.16 g/cm³", "Neighbours: Ru has 8 Sn (4 at 2.74 and 4 at 2.76 Å) and 1 Ru at 2.91 Å. Sn1 has 4 Ru at 2.76 Å and 4 Sn at 3.31 Å. Sn2 has 3 Ru at 2.74 Å and 4 Sn (1 at 2.90 and 3 at 3.01 Å).", "Formation energy: −0.197 eV per atom, from hcp Ru (space group P6_3/mmc) and grey Sn (space group Fd-3m).", "Magnetism: no moments. No lower state came from starting with parallel spins.", "Band gap (r²SCAN+D4): none, so it is a metal. The density of states at the Fermi level, averaged over about 0.1 eV, is 0.41 per eV per atom."]}, "run_times": {"this_calculation": ["r²SCAN+D4 single point, 5 runs (20 atoms): from 17 s (5×5×5 k-mesh, light settings) to 37 s (5×5×5 k-mesh, spin-polarised, light settings) on 4 vCPUs (Intel Xeon), summing to 2.2 min.", "r²SCAN+D4 relaxation, 2 runs (20 atoms, 4 steps): 14 s (5×5×5 k-mesh) and 17 s (4×4×4 k-mesh) on 16 vCPUs.", "r²SCAN+D4 single point with band energies (20 atoms, 5×5×5 k-mesh, bands at 29 k-points): 22 s on 16 vCPUs (Intel Xeon).", "Together these used 23 vCPU-minutes."]}}